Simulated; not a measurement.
{"formula": "ZnMnCr4Se8", "space_group": "F-43m", "property": "infrared spectrum", "method": {"name": "r²SCAN, from the harmonic vibrations at Γ and the Born charges, with those charges from Berry phases, and with the electronic permittivity in HSE06", "program": "dft", "known_error": "In our tests of r²SCAN on 200 measured infrared and Raman lines of 41 crystals, half of the frequencies were within 1.6% and nine in ten within 7%, soft ones worst, but no intensity was compared with a measurement; none of those tests was on a magnet."}, "notes": ["In our tests HSE06's electronic permittivity was 5% below the measured one in MnO, and 7 to 25% below PBEsol+U's in four oxides.", "By symmetry, the optical modes are 3A1 + 3E, seen in Raman spectra alone; 7T2, seen in both Raman and infrared spectra; and 3T1, seen in neither.", "Only a few kinds of bond are examined in naming a mode's motion, so it may also stretch others.", "The lines are at their harmonic, transverse frequencies. Stability away from Γ wasn't calculated. Intensities are areas, averaged over directions and for a mole of the formula as it's written. A relative one has the largest as 100, and is null where symmetry forbids the line. Only the main shares of the kinetic energy are given.", "The remaining notes are on the crystal's structure and ground state.", "r²SCAN can choose the wrong magnetic order, or give one to a crystal that really has none."], "caution": "The crystal's structure or ground state is in some doubt; see the notes after the results.", "structure": {"cell": {"a": 10.598}, "sites": [["Zn", "4a", 0, 0, 0], ["Mn", "4c", 0.25, 0.25, 0.25], ["Cr", "16e", 0.6251, 0.6251, 0.6251], ["Se", "16e", 0.3857, 0.3857, 0.3857], ["Se", "16e", 0.8656, 0.8656, 0.8656]], "relaxed_in": "r²SCAN", "starting_structure": "a guess, made by putting other elements into another crystal's structure, and relaxing or resizing it with learned potentials"}, "values": {"infrared_active_lines": 7, "strongest_line_cm-1": 263, "its_intensity_km_per_mol": 1736, "total_intensity_km_per_mol": 2192, "highest_polar_longitudinal_frequency_cm-1": 292, "lines": [{"frequency_cm-1": 95, "symmetry": "T1", "relative_intensity": null, "raman_active": false, "kinetic_energy": "Se 73%, Cr 27%"}, {"frequency_cm-1": 99, "symmetry": "T2", "relative_intensity": 3, "raman_active": true, "kinetic_energy": "Se 48%, Zn 30%"}, {"frequency_cm-1": 110, "symmetry": "T2", "relative_intensity": 0, "raman_active": true, "kinetic_energy": "Se 47%, Mn 31%, Zn 22%"}, {"frequency_cm-1": 141, "symmetry": "T1", "relative_intensity": null, "raman_active": false, "kinetic_energy": "Se 100%"}, {"frequency_cm-1": 147, "symmetry": "E", "relative_intensity": null, "raman_active": true, "kinetic_energy": "Se 87%"}, {"frequency_cm-1": 150, "symmetry": "E", "relative_intensity": null, "raman_active": true, "kinetic_energy": "Se 90%"}, {"frequency_cm-1": 173, "symmetry": "T2", "relative_intensity": 1, "raman_active": true, "kinetic_energy": "Se 92%"}, {"frequency_cm-1": 198, "symmetry": "T2", "relative_intensity": 11, "raman_active": true, "kinetic_energy": "Se 53%, Zn 33%", "motion": "stretches Zn–Se"}, {"frequency_cm-1": 205, "symmetry": "A1", "relative_intensity": null, "raman_active": true, "kinetic_energy": "Se 93%"}, {"frequency_cm-1": 223, "symmetry": "A1", "relative_intensity": null, "raman_active": true, "kinetic_energy": "Se 100%"}, {"frequency_cm-1": 234, "symmetry": "T2", "relative_intensity": 1, "raman_active": true, "kinetic_energy": "Se 49%, Mn 45%", "motion": "stretches Mn–Se"}, {"frequency_cm-1": 235, "symmetry": "E", "relative_intensity": null, "raman_active": true, "kinetic_energy": "Cr 77%, Se 23%"}, {"frequency_cm-1": 241, "symmetry": "T1", "relative_intensity": null, "raman_active": false, "kinetic_energy": "Cr 73%, Se 27%"}, {"frequency_cm-1": 263, "symmetry": "T2", "relative_intensity": 100, "raman_active": true, "kinetic_energy": "Cr 74%, Se 23%"}, {"frequency_cm-1": 286, "symmetry": "T2", "relative_intensity": 9, "raman_active": true, "kinetic_energy": "Cr 79%, Se 21%"}, {"frequency_cm-1": 294, "symmetry": "A1", "relative_intensity": null, "raman_active": true, "kinetic_energy": "Cr 93%"}]}, "ground_state": {"method": "r²SCAN", "program": "dft", "energy_above_hull_meV_per_atom": 0, "magnetic_order": "ferromagnetic"}, "notes_on_the_results": {"notes": ["The Born charges, as means over directions and each element's atoms, are 2.28 for Zn, 2.01 for Mn, 1.98 for Cr and −1.52 for Se. A line's dipole needn't follow from the mean Born charges, since their principal values run from 1.37 to 3.19 for Cr and from −1.83 to −1.28 for Se. A flat surface's strongest phonon polariton, at which the permittivity is −1, lies at 291 cm⁻¹, and most of its motion is that of lines of higher frequency than the one at 263 cm⁻¹.", "The remaining notes are on the crystal's structure and ground state.", "The gap depends on the magnetic order: on the k-points of the final runs in r²SCAN, an order with opposed spins at +9.5 meV per Mn or Cr atom has a gap about 0.4 eV wider than the given order's.", "Without a U, the gap in r²SCAN of a compound with moments on an open d shell can be several times too narrow."]}, "run_times": {"this_property": ["r²SCAN finite-difference Γ-point phonons with their ground state (14 atoms, 5×5×5 k-mesh, spin-polarised): 1.9 min on 16 vCPUs (AMD EPYC).", "r²SCAN single point with Berry-phase polarisation (14 atoms, 5×5×5 k-mesh, spin-polarised): 33 s on 4 vCPUs (Intel Xeon).", "r²SCAN single point with Berry-phase polarisation, 8 runs (14 atoms, 5×5×5 k-mesh, spin-polarised): 19 to 32 s each on 16 vCPUs (AMD EPYC), summing to 3.5 min.", "HSE06 single point (14 atoms, 3×3×3 k-mesh, spin-polarised): 36 s on 16 vCPUs (AMD EPYC).", "HSE06 DFPT permittivity and Born charges with their ground state (14 atoms, 3×3×3 k-mesh, 6×6×6 k-mesh for the field's response in a reduced basis, 2×2×2 k-mesh for the exact exchange in that response, spin-polarised): 17 min on 32 vCPUs (AMD EPYC).", "Together these used 11 vCPU-hours."]}}